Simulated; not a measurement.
{"formula": "Ti6CBr12", "space_group": "P-1", "property": "orbital make-up of the electronic states", "method": {"name": "r²SCAN+U+rVV10 (U = 1.4 eV on Ti), with Löwdin's projections of the states", "program": "our DFT code", "known_error": "In our tests on eleven compounds of Cr to Ni, VASP's U, which acts on other orbitals than our DFT code's, gave the d states 1 to 9 points more of the valence edge, in one made the lowest empty state another band's, and moved the d states' centre up by up to 0.4 eV and the anion's p down by up to 0.6 in the five where those were compared, while another choice of orbitals often changes a share by 10 to 60% of itself."}, "notes": ["Our DFT code projects the states on free atoms' orbitals, made orthogonal by Löwdin's method, and our own script averages over energy, so counts and shares are approximate.", "A shell's centre is the mean energy of the middle 80% of its filled states, over all its element's atoms, and its marks are the means around their 10% and 90% points. Its count includes its share of the bonds, so a formally empty shell has one too.", "Energies are from the valence-band top, and states are counted down to −17 eV. A shell may have gaps between its marks, so its centre is a mean and needn't be a level. Weight in a distant band can pull a mark far out, and the centre too.", "The U lowers the filled states of the shell that it acts on and raises the empty ones, so these figures depend on its size.", "The shares of the highest filled and the lowest empty state are means over any states that are degenerate with them. Those within 0.3 eV can differ, since a flatter band nearby can outweigh that state.", "The rest of the states lies in shells that aren't named, such as most elements' outer s, or in no orbital, as between the atoms. Most metals' empty p shells aren't projected on, so their neighbours' counts and shares take in part of that weight.", "These states are calculated without spin–orbit coupling, which would split Br 4p.", "The remaining notes are on the crystal's structure and ground state.", "A non-collinear magnetic order, of which none was calculated, may be lower.", "In our tests on five chlorides and bromides, the gap in r²SCAN with a U was up to 1.5 eV too narrow.", "r²SCAN+U+rVV10 can choose the wrong magnetic order, or give one to a crystal that really has none.", "A U can give moments to a compound with one d electron that really has none, as it does the metal SrVO₃, and VO₂, whose ions really pair.", "With a U, an order of the d orbitals can distort a crystal far more than it really does."], "caution": "The crystal's structure or ground state is in some doubt; see the notes after the results.", "values": {"filled_shells": {"Ti 3d": {"electrons_per_atom": 2.6, "centre_eV": -2.27, "lower_mark_eV": -6.1, "upper_mark_eV": -0.3}, "C 2p": {"electrons_per_atom": 3.5, "centre_eV": -3.21, "lower_mark_eV": -5.0, "upper_mark_eV": -2.6}, "Br 4p": {"electrons_per_atom": 5.4, "centre_eV": -3.5, "lower_mark_eV": -5.1, "upper_mark_eV": -1.9}}, "shares_within_0.3_eV_of_the_valence_band_top_percent": {"Ti 3d": 80, "Br 4p": 19, "the rest": 1}, "shares_within_0.3_eV_of_the_conduction_band_bottom_percent": {"Ti 3d": 87, "Br 4p": 9, "C 2p": 1, "the rest": 2}, "shares_of_the_highest_filled_state_percent": {"Ti 3d": 79, "Br 4p": 20, "the rest": 1}, "shares_of_the_lowest_empty_state_percent": {"Ti 3d": 88, "Br 4p": 10, "C 2p": 1, "the rest": 2}}, "structure": {"cell": {"a": 8.209, "b": 8.254, "c": 8.261, "alpha": 107.43, "beta": 107.51, "gamma": 106.74}, "sites": [["Ti", "2i", 0.0284, 0.0913, 0.2823], ["Ti", "2i", 0.1007, 0.2875, 0.033], ["Ti", "2i", 0.3046, 0.0408, 0.1015], ["C", "1a", 0, 0, 0], ["Br", "2i", 0.0793, 0.2282, 0.6949], ["Br", "2i", 0.1432, 0.4431, 0.3692], ["Br", "2i", 0.2213, 0.6951, 0.0776], ["Br", "2i", 0.3136, 0.9228, 0.7737], ["Br", "2i", 0.373, 0.1467, 0.4474], ["Br", "2i", 0.4486, 0.3779, 0.1456]], "relaxed_in": "r²SCAN+U+rVV10 (U = 1.4 eV on Ti)", "starting_structure": "a guess, made by putting other elements into another crystal's structure, and relaxing or resizing it with learned potentials"}, "ground_state": {"method": "r²SCAN+U+rVV10", "program": "our DFT code", "energy_above_hull_meV_per_atom": 116, "magnetic_order": "antiferromagnetic"}, "notes_on_the_results": {"notes": ["The remaining notes are on the crystal's structure and ground state.", "The crystal's relaxation began in space group R-3 with 19 atoms in the primitive cell, and didn't keep that symmetry.", "The electrons with a U may settle in several states, and this is the lowest that a search found in this cell."]}, "run_times": {"this_property": ["Our DFT code, r²SCAN+U+rVV10 single point with density of states (19 atoms, 4×4×4 k-mesh, 8×8×8 k-mesh for the density of states, spin-polarised): 13 min on 16 vCPUs (Intel Xeon)."]}}